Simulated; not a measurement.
{"formula": "LiCa3OsO6", "space_group": "R-3c", "property": "relaxed structure and ground state", "method": {"name": "revPBE", "program": "dft", "in_general": "The crystal is relaxed with density functional theory in a plane-wave PAW code, using revPBE, a GGA functional, with spin. DFT starts from a learned potential's guess (PET-MAD or PET-OMat) where that lies near the starting structure, and from the starting structure too where the guess goes far. A few collinear magnetic orders are tried wherever a moment survives, and the relaxation keeps the starting symmetry unless such an order lowers it. All this is at 0 K, for perfectly ordered crystals, without zero-point energy, spin–orbit coupling, a Hubbard U or long-range dispersion forces."}, "values": {"volume_Å3_per_atom": 12.76, "density_g_per_cm3": 4.89, "formation_energy_eV_per_atom": -2.125, "band_gap_eV": 0.96, "least_direct_gap_eV": 0.96, "magnetic_order": "antiferromagnetic", "net_spin_moment_μB_per_formula_unit": 0.0, "largest_atomic_spin_moment_μB": 1.28}, "structure": {"cell": {"a": 9.432, "c": 10.932}, "sites": [["Li", "6a", 0, 0, 0.25], ["Ca", "18e", 0.35, 0, 0.25], ["Os", "6b", 0, 0, 0], ["O", "36f", 0.0315, 0.1851, 0.3946]], "relaxed_in": "revPBE", "starting_structure": "a measured one from the Crystallography Open Database", "before_relaxation": {"space_group": "R-3c", "cell": {"a": 9.274, "c": 10.78}, "sites": [["Li", "6a", 0, 0, 0.25], ["Ca", "18e", 0.3543, 0, 0.25], ["Os", "6b", 0, 0, 0], ["O", "36f", 0.0277, 0.1835, 0.3943]]}}, "measured": ["Measured at 290 K: a = 9.274 Å and c = 10.780 Å (Shi et al., Journal of the American Chemical Society, 2010; COD 4102563). The relaxed volume is 4.9% larger. In the measured cell, the relaxed fractional coordinates put every atom within 0.04 Å of its measured place."], "notes_on_the_results": {"notes": ["Relaxed LiCa₃OsO₆: space group R-3c, 22 atoms in the primitive cell, 12.76 Å³ per atom, 4.89 g/cm³", "Neighbours: Li has 6 O at 2.26 Å [distorted LiO₆ trigonal prism]. Ca has 8 O (6 at 2.34 to 2.54 and 2 at 2.85 Å). Os has 6 O at 1.99 Å [OsO₆ octahedron]. O has 1 Os at 1.99 Å, 1 Li at 2.26 Å and 4 Ca (3 at 2.34 to 2.54 and 1 at 2.85 Å). The shortest Li–Os distance is 2.73 Å, Ca–Os 3.20 Å, Li–Ca 3.30 Å and Ca–Ca 3.57 Å.", "Formation energy: −2.125 eV per atom, from bcc Li (space group Im-3m), fcc Ca (space group Fm-3m), hcp Os (space group P6_3/mmc) and O₂ molecules.", "Magnetism: antiferromagnetic, with no net moment. Spins are opposed in all of the Os–Os pairs at 5.47 Å and in all at 5.74 Å. The spins form alternating (101) layers, 3.3 Å apart. The moments within atomic spheres, whose radii are about 0.4 of each atom's shortest bond and so grow with it, are Os ±1.28, O ±0.10 μB.", "This is the lowest state found from seven collinear starts. On the structure relaxed from parallel spins, rougher runs with fewer k-points give the states these energies in meV per Os, by the share of Os–Os pairs that are opposed: this order (all at 5.47 Å, all at 5.74 Å and none at 6.55 Å), −61; all at 5.47 Å, 1/3 at 5.74 Å and 2/3 at 6.55 Å, −43; half at 5.47 Å, half at 5.74 Å and all at 6.55 Å, −38; half at 5.47 Å, half at 5.74 Å and 1/3 at 6.55 Å, −34; parallel, 0. With the full k-points, and relaxed only where that promised a gain, this state lies 61 meV per Os below parallel spins. Relaxing this order promised next to no gain, so its structure is the one to which the parallel start relaxed. The list leaves out further states, from −27 up.", "Band gap (revPBE): 0.96 eV, direct, at the zone-boundary point k = (0.5, 0, 0.5). Here k is in the reciprocal axes of the conventional cell."]}, "run_times": {"this_calculation": ["The learned potential PET-MAD, first guess at the structure, which DFT may not use (22 atoms): 15 s on 4 vCPUs (Intel Xeon).", "revPBE single point, 7 runs: from 9 s (22 atoms, 54 k-points, light settings) to 38 s (22 atoms, 128 k-points, spin-polarised) on 4 vCPUs (Intel Xeon), summing to 2.5 min.", "revPBE single point, 4 runs (spin-polarised): from 6 s (22 atoms, 128 k-points) to 21 s (44 atoms, 32 k-points, light settings) on 16 vCPUs, summing to 46 s.", "revPBE relaxation (22 atoms, 108 k-points, spin-polarised, 6 steps): 16 s on 16 vCPUs (Intel Xeon).", "revPBE single point with band energies, 3 runs (22 atoms, 128 k-points, spin-polarised): from 13 s (bands at 72 k-points) to 40 s (bands at 100 k-points) on 16 vCPUs, summing to 66 s.", "Together these used 45 vCPU-minutes."]}}